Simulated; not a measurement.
{"series": "NH at the O vacancy of amorphous HfO₂ in a stack of amorphous HfO₂ on amorphous In₂O₃, by its depth at interface 1, amorphous In₂O₃ under amorphous HfO₂", "what_changes": "its depth, and with it the local bonds and strain, which differ from site to site", "about": "These values are gathered from the members' own records, and the series may have further members that aren't given here. A pair of members is compared in the methods that have both. The methods disagree on it if two put it in opposite orders, each by more than any stated margin, and it's otherwise too close to tell if one is within that margin. Signs are counted likewise. A percentage is null where the mean size is within the margin. Agreement between methods doesn't show that they're right.", "quantities": [{"quantity": "the binding energy against the free atoms or radicals, in eV, with the Fermi level at mid-gap in amorphous In₂O₃"}, {"quantity": "the energy that passivation takes up, in eV, with atoms exchanged with their elements and the Fermi level at mid-gap in amorphous In₂O₃"}, {"quantity": "the level +6/+5 with the passivant, in eV over the valence edge of amorphous In₂O₃", "methods_and_checks": ["Plane-wave PAW DFT, with waves that fade out about a cutoff of 510 eV and end at 561, the one k-point (¼, ¼, ¼) and 0.01 eV of Gaussian smearing. The meta-GGA r²SCAN and the screened hybrid HSE06 each relaxed all the atoms, at a fixed lattice. The learned potential PET-MAD proposed the forms. Each defect is in its lowest held charge, and a group such as OH is whole unless a note says otherwise. A layer's band edges are calculated apart, in the same functional on a k-mesh, and lined up by the potential at its inner atoms. They are the bulk material's, and lack a thin layer's confinement, though a monolayer's are those of the lone sheet. A crystal's have r²SCAN's shift from spin–orbit coupling, which nothing else has, and a glass's lie in the tails of its bands. Against 10 measured activation energies of H₂'s reaction with dangling bonds and of the H's loss, with zero-point terms, HSE06 was 0.35 eV off on average (16% of their size). That missed our marks, but beat predicting no change between like cases. The others' mean misses were: HISS 0.36 eV (17%), r²SCAN 0.39 eV (18%). At the Si and Ge of a channel, its barriers counted from H₂ in the gas were on average 0.33 eV too low (21%), and its energies to free an H atom 0.48 eV too high (18%). Some of the measured barriers count from H₂ dissolved in the oxide, which could move that first error by 0.1 eV (6%) either way. Those are all in Si, SiGe, SiC or SiO₂, and no other material's, passivant's or step's energy was checked. r²SCAN's anharmonic X–H stretches were on average 2.6% from 12 measured ones, some of them on free surfaces. That failed our check, as it did no better between like cases than predicting no change. Against 10 measured levels of dangling bonds at Si and SiC under SiO₂, HSE06 was 0.58 eV off on average (28% of the gap). That failed our check, as it did no better between like cases than predicting no change. On Si its +1/0 levels were on average 0.31 eV too low (28%), and its 0/−1 levels 0.13 eV too high (12%). On SiC those of a C adatom over a second-layer C, which may not be the measured centre, were 2.01 eV too high (62%). Against 46 measured levels of main-group defects in bulk crystals, placed in the middle of such stacks' channels, HSE06 gave a value for 43, and was 0.13 eV off on average (7% of the gap). That missed our marks, but beat predicting no change between like cases. Against 24 measured levels of transition metals placed likewise, HSE06 was 0.18 eV off on average (13% of the gap). That passed our check. Against 9 measured levels in insulators, which are less surely assigned, HSE06 gave a value for 7, and was 0.54 eV off on average (8% of the insulator's calculated gap), mostly too low. That missed our marks, but beat predicting no change between like cases. Against 36 measured valence offsets at insulators, HSE06 was 0.73 eV off on average (36% of their size), mostly too low. That missed our marks, but beat predicting no change between like cases. HSE06's isotropic hyperfine couplings were a median of 22% from 9 measured ones. That missed our marks, but beat predicting no change between like cases."], "members": [{"member": "at a depth of 0.0 Å (O113, which was bonded to three Hf and one In)", "note": "In HSE06's charge +6 the group has come apart, as H252 has left it. In HSE06's charge +5 the group has come apart, as H252 has left it. In HSE06's charge +4 the group has come apart, as H252 has left it. In HSE06's charge +3 the group has come apart, as H252 has left it. In HSE06's charge +2 the group has come apart, as H252 has left it. In HSE06's charge +6 and +3 the passivated vacancy has moved or spread, by the test that the bare one has. Such a charge's energies and levels include that rearrangement. With the passivant: In HSE06 these atoms have left their sites in the clean stack, by up to 2.5 Å: in charge +6 and +5, O57 and O220; in charge +4 and +3, O57. The energies and levels of such a charge include that rearrangement. With the passivant: In charge +5 and +1 the atoms ended in different forms in HSE06 and r²SCAN, so part of their difference is one of structure. With the passivant: In HSE06's charge +6, +5, +4 and +3 the stack has rebonded well beyond the defect, and an atom over 5 Å away has moved by over 1 Å. Its energy and levels include that rearrangement. With the passivant: In HSE06 the far atoms' potential fits the model of charge +6 and +5 poorly, so its correction is less sure.", "HSE06": 0.96, "HISS": 1.23, "r²SCAN": 0.2}, {"member": "at a depth of 1.0 Å (O68, which was bonded to three Hf and one In)", "note": "In HSE06's charge +6 the group has come apart, as H252 has left it. In HSE06's charge +5 the group has come apart, as H252 has left it. In HSE06's charge +4 the group has come apart, as H252 has left it. In HSE06's charge +3 the group has come apart, as H252 has left it. In HSE06's charge +2 the group has come apart, as H252 has left it. In HSE06's charge +1 the group has come apart, as H252 has left it. With the passivant: In r²SCAN charge +5 lies 0.36 eV lower, by its relaxation alone, once the defect has moved to a site nearby, which isn't counted here. With the passivant: In HSE06 these atoms have left their sites in the clean stack, by up to 2.6 Å: in charge +6, +5 and +4, O98. The energies and levels of such a charge include that rearrangement. With the passivant: In HSE06's charge +6 and +5 the stack has rebonded well beyond the defect, and an atom over 5 Å away has moved by over 1 Å. Its energy and levels include that rearrangement. "}, {"member": "at a depth of 2.0 Å (O224, which was bonded to three Hf and one In)", "note": "In HSE06's charge +6 the group has come apart, as H252 has left it. In HSE06's charge +5 the group has come apart, as H252 has left it. In HSE06's charge +4 the group has come apart, as H252 has left it. In HSE06's charge +3 the group has come apart, as H252 has left it. In HSE06's charge +1 the group has come apart, as H252 has left it. With the passivant: In HSE06 these atoms have left their sites in the clean stack, by up to 4.1 Å: in charge +6, O95 and O197; in charge +5, O95; in charge +4, +3 and +2, O197. The energies and levels of such a charge include that rearrangement. With the passivant: In charge +6 the atoms ended in different forms in HSE06 and r²SCAN, so part of their difference is one of structure. With the passivant: In HSE06's charge +6, +5, +4 and +3 the stack has rebonded well beyond the defect, and an atom over 5 Å away has moved by over 1 Å. Its energy and levels include that rearrangement. "}, {"member": "at a depth of 5.4 Å (O219, which was bonded to two Hf)", "note": "In HSE06's charge +6 the group has come apart, as H252 has left it. In HSE06's charge +5 the group has come apart, as H252 has left it. In HSE06's charge +4 the group has come apart, as H252 has left it. In HSE06's charge +3 the group has come apart, as H252 has left it. Bare: In r²SCAN charge +2 lies 0.83 eV lower, by its relaxation alone, once the defect has moved to a site nearby, which isn't counted here. With the passivant: In HSE06 these atoms have left their sites in the clean stack, by up to 2.1 Å: in charge +6, +5, +4, +3 and +2, O171. The energies and levels of such a charge include that rearrangement. With the passivant: In HSE06 the far atoms' potential fits the model of charge +6 and +5 poorly, so its correction is less sure.", "HSE06": 1.09, "HISS": 1.42, "TASK": 0.53}]}, {"quantity": "the level +5/+4 with the passivant, in eV over the valence edge of amorphous In₂O₃", "methods_and_checks": ["Plane-wave PAW DFT, with waves that fade out about a cutoff of 510 eV and end at 561, the one k-point (¼, ¼, ¼) and 0.01 eV of Gaussian smearing. The meta-GGA r²SCAN and the screened hybrid HSE06 each relaxed all the atoms, at a fixed lattice. The learned potential PET-MAD proposed the forms. Each defect is in its lowest held charge, and a group such as OH is whole unless a note says otherwise. A layer's band edges are calculated apart, in the same functional on a k-mesh, and lined up by the potential at its inner atoms. They are the bulk material's, and lack a thin layer's confinement, though a monolayer's are those of the lone sheet. A crystal's have r²SCAN's shift from spin–orbit coupling, which nothing else has, and a glass's lie in the tails of its bands. Against 10 measured activation energies of H₂'s reaction with dangling bonds and of the H's loss, with zero-point terms, HSE06 was 0.35 eV off on average (16% of their size). That missed our marks, but beat predicting no change between like cases. The others' mean misses were: HISS 0.36 eV (17%), r²SCAN 0.39 eV (18%). At the Si and Ge of a channel, its barriers counted from H₂ in the gas were on average 0.33 eV too low (21%), and its energies to free an H atom 0.48 eV too high (18%). Some of the measured barriers count from H₂ dissolved in the oxide, which could move that first error by 0.1 eV (6%) either way. Those are all in Si, SiGe, SiC or SiO₂, and no other material's, passivant's or step's energy was checked. r²SCAN's anharmonic X–H stretches were on average 2.6% from 12 measured ones, some of them on free surfaces. That failed our check, as it did no better between like cases than predicting no change. Against 10 measured levels of dangling bonds at Si and SiC under SiO₂, HSE06 was 0.58 eV off on average (28% of the gap). That failed our check, as it did no better between like cases than predicting no change. On Si its +1/0 levels were on average 0.31 eV too low (28%), and its 0/−1 levels 0.13 eV too high (12%). On SiC those of a C adatom over a second-layer C, which may not be the measured centre, were 2.01 eV too high (62%). Against 46 measured levels of main-group defects in bulk crystals, placed in the middle of such stacks' channels, HSE06 gave a value for 43, and was 0.13 eV off on average (7% of the gap). That missed our marks, but beat predicting no change between like cases. Against 24 measured levels of transition metals placed likewise, HSE06 was 0.18 eV off on average (13% of the gap). That passed our check. Against 9 measured levels in insulators, which are less surely assigned, HSE06 gave a value for 7, and was 0.54 eV off on average (8% of the insulator's calculated gap), mostly too low. That missed our marks, but beat predicting no change between like cases. Against 36 measured valence offsets at insulators, HSE06 was 0.73 eV off on average (36% of their size), mostly too low. That missed our marks, but beat predicting no change between like cases. HSE06's isotropic hyperfine couplings were a median of 22% from 9 measured ones. That missed our marks, but beat predicting no change between like cases."], "members": [{"member": "at a depth of 0.0 Å (O113, which was bonded to three Hf and one In)", "note": "In HSE06 these two charges are never the lowest together. In HSE06's charge +6 the group has come apart, as H252 has left it. In HSE06's charge +5 the group has come apart, as H252 has left it. In HSE06's charge +4 the group has come apart, as H252 has left it. In HSE06's charge +3 the group has come apart, as H252 has left it. In HSE06's charge +2 the group has come apart, as H252 has left it. In HSE06's charge +6 and +3 the passivated vacancy has moved or spread, by the test that the bare one has. Such a charge's energies and levels include that rearrangement. With the passivant: In HSE06 these atoms have left their sites in the clean stack, by up to 2.5 Å: in charge +6 and +5, O57 and O220; in charge +4 and +3, O57. The energies and levels of such a charge include that rearrangement. With the passivant: In charge +5 and +1 the atoms ended in different forms in HSE06 and r²SCAN, so part of their difference is one of structure. With the passivant: In HSE06's charge +6, +5, +4 and +3 the stack has rebonded well beyond the defect, and an atom over 5 Å away has moved by over 1 Å. Its energy and levels include that rearrangement. With the passivant: In HSE06 the far atoms' potential fits the model of charge +6 and +5 poorly, so its correction is less sure.", "HSE06": 1.86, "HISS": 2.37, "TASK": 1.11}, {"member": "at a depth of 1.0 Å (O68, which was bonded to three Hf and one In)", "note": "In HSE06 these two charges are never the lowest together. In HSE06's charge +6 the group has come apart, as H252 has left it. In HSE06's charge +5 the group has come apart, as H252 has left it. In HSE06's charge +4 the group has come apart, as H252 has left it. In HSE06's charge +3 the group has come apart, as H252 has left it. In HSE06's charge +2 the group has come apart, as H252 has left it. In HSE06's charge +1 the group has come apart, as H252 has left it. With the passivant: In r²SCAN charge +5 lies 0.36 eV lower, by its relaxation alone, once the defect has moved to a site nearby, which isn't counted here. With the passivant: In HSE06 these atoms have left their sites in the clean stack, by up to 2.6 Å: in charge +6, +5 and +4, O98. The energies and levels of such a charge include that rearrangement. With the passivant: In HSE06's charge +6 and +5 the stack has rebonded well beyond the defect, and an atom over 5 Å away has moved by over 1 Å. Its energy and levels include that rearrangement. "}, {"member": "at a depth of 2.0 Å (O224, which was bonded to three Hf and one In)", "note": "In HSE06's charge +6 the group has come apart, as H252 has left it. In HSE06's charge +5 the group has come apart, as H252 has left it. In HSE06's charge +4 the group has come apart, as H252 has left it. In HSE06's charge +3 the group has come apart, as H252 has left it. In HSE06's charge +1 the group has come apart, as H252 has left it. With the passivant: In HSE06 these atoms have left their sites in the clean stack, by up to 4.1 Å: in charge +6, O95 and O197; in charge +5, O95; in charge +4, +3 and +2, O197. The energies and levels of such a charge include that rearrangement. With the passivant: In charge +6 the atoms ended in different forms in HSE06 and r²SCAN, so part of their difference is one of structure. With the passivant: In HSE06's charge +6, +5, +4 and +3 the stack has rebonded well beyond the defect, and an atom over 5 Å away has moved by over 1 Å. Its energy and levels include that rearrangement. ", "r²SCAN": 0.0}, {"member": "at a depth of 5.4 Å (O219, which was bonded to two Hf)", "note": "In HSE06 these two charges are never the lowest together. In HSE06's charge +6 the group has come apart, as H252 has left it. In HSE06's charge +5 the group has come apart, as H252 has left it. In HSE06's charge +4 the group has come apart, as H252 has left it. In HSE06's charge +3 the group has come apart, as H252 has left it. Bare: In r²SCAN charge +2 lies 0.83 eV lower, by its relaxation alone, once the defect has moved to a site nearby, which isn't counted here. With the passivant: In HSE06 these atoms have left their sites in the clean stack, by up to 2.1 Å: in charge +6, +5, +4, +3 and +2, O171. The energies and levels of such a charge include that rearrangement. With the passivant: In HSE06 the far atoms' potential fits the model of charge +6 and +5 poorly, so its correction is less sure.", "HSE06": 1.67, "HISS": 2.34, "TASK": 0.2}]}, {"quantity": "the level +5/0 with the passivant, in eV over the valence edge of amorphous In₂O₃", "methods_and_checks": ["Plane-wave PAW DFT, with waves that fade out about a cutoff of 510 eV and end at 561, the one k-point (¼, ¼, ¼) and 0.01 eV of Gaussian smearing. The meta-GGA r²SCAN and the screened hybrid HSE06 each relaxed all the atoms, at a fixed lattice. The learned potential PET-MAD proposed the forms. Each defect is in its lowest held charge, and a group such as OH is whole unless a note says otherwise. A layer's band edges are calculated apart, in the same functional on a k-mesh, and lined up by the potential at its inner atoms. They are the bulk material's, and lack a thin layer's confinement, though a monolayer's are those of the lone sheet. A crystal's have r²SCAN's shift from spin–orbit coupling, which nothing else has, and a glass's lie in the tails of its bands. Against 10 measured activation energies of H₂'s reaction with dangling bonds and of the H's loss, with zero-point terms, HSE06 was 0.35 eV off on average (16% of their size). That missed our marks, but beat predicting no change between like cases. The others' mean misses were: HISS 0.36 eV (17%), r²SCAN 0.39 eV (18%). At the Si and Ge of a channel, its barriers counted from H₂ in the gas were on average 0.33 eV too low (21%), and its energies to free an H atom 0.48 eV too high (18%). Some of the measured barriers count from H₂ dissolved in the oxide, which could move that first error by 0.1 eV (6%) either way. Those are all in Si, SiGe, SiC or SiO₂, and no other material's, passivant's or step's energy was checked. r²SCAN's anharmonic X–H stretches were on average 2.6% from 12 measured ones, some of them on free surfaces. That failed our check, as it did no better between like cases than predicting no change. Against 10 measured levels of dangling bonds at Si and SiC under SiO₂, HSE06 was 0.58 eV off on average (28% of the gap). That failed our check, as it did no better between like cases than predicting no change. On Si its +1/0 levels were on average 0.31 eV too low (28%), and its 0/−1 levels 0.13 eV too high (12%). On SiC those of a C adatom over a second-layer C, which may not be the measured centre, were 2.01 eV too high (62%). Against 46 measured levels of main-group defects in bulk crystals, placed in the middle of such stacks' channels, HSE06 gave a value for 43, and was 0.13 eV off on average (7% of the gap). That missed our marks, but beat predicting no change between like cases. Against 24 measured levels of transition metals placed likewise, HSE06 was 0.18 eV off on average (13% of the gap). That passed our check. Against 9 measured levels in insulators, which are less surely assigned, HSE06 gave a value for 7, and was 0.54 eV off on average (8% of the insulator's calculated gap), mostly too low. That missed our marks, but beat predicting no change between like cases. Against 36 measured valence offsets at insulators, HSE06 was 0.73 eV off on average (36% of their size), mostly too low. That missed our marks, but beat predicting no change between like cases. HSE06's isotropic hyperfine couplings were a median of 22% from 9 measured ones. That missed our marks, but beat predicting no change between like cases."], "members": [{"member": "at a depth of 0.0 Å (O113, which was bonded to three Hf and one In)", "note": "In HSE06's charge +6 the group has come apart, as H252 has left it. In HSE06's charge +5 the group has come apart, as H252 has left it. In HSE06's charge +4 the group has come apart, as H252 has left it. In HSE06's charge +3 the group has come apart, as H252 has left it. In HSE06's charge +2 the group has come apart, as H252 has left it. In HSE06's charge +6 and +3 the passivated vacancy has moved or spread, by the test that the bare one has. Such a charge's energies and levels include that rearrangement. With the passivant: In HSE06 these atoms have left their sites in the clean stack, by up to 2.5 Å: in charge +6 and +5, O57 and O220; in charge +4 and +3, O57. The energies and levels of such a charge include that rearrangement. With the passivant: In charge +5 and +1 the atoms ended in different forms in HSE06 and r²SCAN, so part of their difference is one of structure. With the passivant: In HSE06's charge +6, +5, +4 and +3 the stack has rebonded well beyond the defect, and an atom over 5 Å away has moved by over 1 Å. Its energy and levels include that rearrangement. With the passivant: In HSE06 the far atoms' potential fits the model of charge +6 and +5 poorly, so its correction is less sure.", "HSE06": 1.8, "HISS": 2.3, "TASK": 0.89, "r²SCAN": 0.99}, {"member": "at a depth of 1.0 Å (O68, which was bonded to three Hf and one In)", "note": "In HSE06's charge +6 the group has come apart, as H252 has left it. In HSE06's charge +5 the group has come apart, as H252 has left it. In HSE06's charge +4 the group has come apart, as H252 has left it. In HSE06's charge +3 the group has come apart, as H252 has left it. In HSE06's charge +2 the group has come apart, as H252 has left it. In HSE06's charge +1 the group has come apart, as H252 has left it. With the passivant: In r²SCAN charge +5 lies 0.36 eV lower, by its relaxation alone, once the defect has moved to a site nearby, which isn't counted here. With the passivant: In HSE06 these atoms have left their sites in the clean stack, by up to 2.6 Å: in charge +6, +5 and +4, O98. The energies and levels of such a charge include that rearrangement. With the passivant: In HSE06's charge +6 and +5 the stack has rebonded well beyond the defect, and an atom over 5 Å away has moved by over 1 Å. Its energy and levels include that rearrangement. ", "TASK": 0.9}]}, {"quantity": "the level +4/+3 with the passivant, in eV over the valence edge of amorphous In₂O₃", "methods_and_checks": ["Plane-wave PAW DFT, with waves that fade out about a cutoff of 510 eV and end at 561, the one k-point (¼, ¼, ¼) and 0.01 eV of Gaussian smearing. The meta-GGA r²SCAN and the screened hybrid HSE06 each relaxed all the atoms, at a fixed lattice. The learned potential PET-MAD proposed the forms. Each defect is in its lowest held charge, and a group such as OH is whole unless a note says otherwise. A layer's band edges are calculated apart, in the same functional on a k-mesh, and lined up by the potential at its inner atoms. They are the bulk material's, and lack a thin layer's confinement, though a monolayer's are those of the lone sheet. A crystal's have r²SCAN's shift from spin–orbit coupling, which nothing else has, and a glass's lie in the tails of its bands. Against 10 measured activation energies of H₂'s reaction with dangling bonds and of the H's loss, with zero-point terms, HSE06 was 0.35 eV off on average (16% of their size). That missed our marks, but beat predicting no change between like cases. The others' mean misses were: HISS 0.36 eV (17%), r²SCAN 0.39 eV (18%). At the Si and Ge of a channel, its barriers counted from H₂ in the gas were on average 0.33 eV too low (21%), and its energies to free an H atom 0.48 eV too high (18%). Some of the measured barriers count from H₂ dissolved in the oxide, which could move that first error by 0.1 eV (6%) either way. Those are all in Si, SiGe, SiC or SiO₂, and no other material's, passivant's or step's energy was checked. r²SCAN's anharmonic X–H stretches were on average 2.6% from 12 measured ones, some of them on free surfaces. That failed our check, as it did no better between like cases than predicting no change. Against 10 measured levels of dangling bonds at Si and SiC under SiO₂, HSE06 was 0.58 eV off on average (28% of the gap). That failed our check, as it did no better between like cases than predicting no change. On Si its +1/0 levels were on average 0.31 eV too low (28%), and its 0/−1 levels 0.13 eV too high (12%). On SiC those of a C adatom over a second-layer C, which may not be the measured centre, were 2.01 eV too high (62%). Against 46 measured levels of main-group defects in bulk crystals, placed in the middle of such stacks' channels, HSE06 gave a value for 43, and was 0.13 eV off on average (7% of the gap). That missed our marks, but beat predicting no change between like cases. Against 24 measured levels of transition metals placed likewise, HSE06 was 0.18 eV off on average (13% of the gap). That passed our check. Against 9 measured levels in insulators, which are less surely assigned, HSE06 gave a value for 7, and was 0.54 eV off on average (8% of the insulator's calculated gap), mostly too low. That missed our marks, but beat predicting no change between like cases. Against 36 measured valence offsets at insulators, HSE06 was 0.73 eV off on average (36% of their size), mostly too low. That missed our marks, but beat predicting no change between like cases. HSE06's isotropic hyperfine couplings were a median of 22% from 9 measured ones. That missed our marks, but beat predicting no change between like cases."], "members": [{"member": "at a depth of 0.0 Å (O113, which was bonded to three Hf and one In)", "note": "In HSE06 these two charges are never the lowest together. In HSE06's charge +6 the group has come apart, as H252 has left it. In HSE06's charge +5 the group has come apart, as H252 has left it. In HSE06's charge +4 the group has come apart, as H252 has left it. In HSE06's charge +3 the group has come apart, as H252 has left it. In HSE06's charge +2 the group has come apart, as H252 has left it. In HSE06's charge +6 and +3 the passivated vacancy has moved or spread, by the test that the bare one has. Such a charge's energies and levels include that rearrangement. With the passivant: In HSE06 these atoms have left their sites in the clean stack, by up to 2.5 Å: in charge +6 and +5, O57 and O220; in charge +4 and +3, O57. The energies and levels of such a charge include that rearrangement. With the passivant: In charge +5 and +1 the atoms ended in different forms in HSE06 and r²SCAN, so part of their difference is one of structure. With the passivant: In HSE06's charge +6, +5, +4 and +3 the stack has rebonded well beyond the defect, and an atom over 5 Å away has moved by over 1 Å. Its energy and levels include that rearrangement. With the passivant: In HSE06 the far atoms' potential fits the model of charge +6 and +5 poorly, so its correction is less sure.", "HSE06": 2.15, "HISS": 2.68, "TASK": 0.81, "r²SCAN": 1.08}, {"member": "at a depth of 1.0 Å (O68, which was bonded to three Hf and one In)", "note": "In HSE06 these two charges are never the lowest together. In HSE06's charge +6 the group has come apart, as H252 has left it. In HSE06's charge +5 the group has come apart, as H252 has left it. In HSE06's charge +4 the group has come apart, as H252 has left it. In HSE06's charge +3 the group has come apart, as H252 has left it. In HSE06's charge +2 the group has come apart, as H252 has left it. In HSE06's charge +1 the group has come apart, as H252 has left it. With the passivant: In r²SCAN charge +5 lies 0.36 eV lower, by its relaxation alone, once the defect has moved to a site nearby, which isn't counted here. With the passivant: In HSE06 these atoms have left their sites in the clean stack, by up to 2.6 Å: in charge +6, +5 and +4, O98. The energies and levels of such a charge include that rearrangement. With the passivant: In HSE06's charge +6 and +5 the stack has rebonded well beyond the defect, and an atom over 5 Å away has moved by over 1 Å. Its energy and levels include that rearrangement. ", "HSE06": 1.79, "HISS": 2.19, "TASK": 1.14, "r²SCAN": 1.01}, {"member": "at a depth of 2.0 Å (O224, which was bonded to three Hf and one In)", "note": "In HSE06's charge +6 the group has come apart, as H252 has left it. In HSE06's charge +5 the group has come apart, as H252 has left it. In HSE06's charge +4 the group has come apart, as H252 has left it. In HSE06's charge +3 the group has come apart, as H252 has left it. In HSE06's charge +1 the group has come apart, as H252 has left it. With the passivant: In HSE06 these atoms have left their sites in the clean stack, by up to 4.1 Å: in charge +6, O95 and O197; in charge +5, O95; in charge +4, +3 and +2, O197. The energies and levels of such a charge include that rearrangement. With the passivant: In charge +6 the atoms ended in different forms in HSE06 and r²SCAN, so part of their difference is one of structure. With the passivant: In HSE06's charge +6, +5, +4 and +3 the stack has rebonded well beyond the defect, and an atom over 5 Å away has moved by over 1 Å. Its energy and levels include that rearrangement. ", "HSE06": 1.71, "HISS": 2.37, "TASK": 0.92, "r²SCAN": 0.77}, {"member": "at a depth of 5.4 Å (O219, which was bonded to two Hf)", "note": "In HSE06 these two charges are never the lowest together. In HSE06's charge +6 the group has come apart, as H252 has left it. In HSE06's charge +5 the group has come apart, as H252 has left it. In HSE06's charge +4 the group has come apart, as H252 has left it. In HSE06's charge +3 the group has come apart, as H252 has left it. Bare: In r²SCAN charge +2 lies 0.83 eV lower, by its relaxation alone, once the defect has moved to a site nearby, which isn't counted here. With the passivant: In HSE06 these atoms have left their sites in the clean stack, by up to 2.1 Å: in charge +6, +5, +4, +3 and +2, O171. The energies and levels of such a charge include that rearrangement. With the passivant: In HSE06 the far atoms' potential fits the model of charge +6 and +5 poorly, so its correction is less sure.", "HSE06": 1.36, "HISS": 1.76, "r²SCAN": 0.65}]}, {"quantity": "the level +3/+2 with the passivant, in eV over the valence edge of amorphous In₂O₃", "methods_and_checks": ["Plane-wave PAW DFT, with waves that fade out about a cutoff of 510 eV and end at 561, the one k-point (¼, ¼, ¼) and 0.01 eV of Gaussian smearing. The meta-GGA r²SCAN and the screened hybrid HSE06 each relaxed all the atoms, at a fixed lattice. The learned potential PET-MAD proposed the forms. Each defect is in its lowest held charge, and a group such as OH is whole unless a note says otherwise. A layer's band edges are calculated apart, in the same functional on a k-mesh, and lined up by the potential at its inner atoms. They are the bulk material's, and lack a thin layer's confinement, though a monolayer's are those of the lone sheet. A crystal's have r²SCAN's shift from spin–orbit coupling, which nothing else has, and a glass's lie in the tails of its bands. Against 10 measured activation energies of H₂'s reaction with dangling bonds and of the H's loss, with zero-point terms, HSE06 was 0.35 eV off on average (16% of their size). That missed our marks, but beat predicting no change between like cases. The others' mean misses were: HISS 0.36 eV (17%), r²SCAN 0.39 eV (18%). At the Si and Ge of a channel, its barriers counted from H₂ in the gas were on average 0.33 eV too low (21%), and its energies to free an H atom 0.48 eV too high (18%). Some of the measured barriers count from H₂ dissolved in the oxide, which could move that first error by 0.1 eV (6%) either way. Those are all in Si, SiGe, SiC or SiO₂, and no other material's, passivant's or step's energy was checked. r²SCAN's anharmonic X–H stretches were on average 2.6% from 12 measured ones, some of them on free surfaces. That failed our check, as it did no better between like cases than predicting no change. Against 10 measured levels of dangling bonds at Si and SiC under SiO₂, HSE06 was 0.58 eV off on average (28% of the gap). That failed our check, as it did no better between like cases than predicting no change. On Si its +1/0 levels were on average 0.31 eV too low (28%), and its 0/−1 levels 0.13 eV too high (12%). On SiC those of a C adatom over a second-layer C, which may not be the measured centre, were 2.01 eV too high (62%). Against 46 measured levels of main-group defects in bulk crystals, placed in the middle of such stacks' channels, HSE06 gave a value for 43, and was 0.13 eV off on average (7% of the gap). That missed our marks, but beat predicting no change between like cases. Against 24 measured levels of transition metals placed likewise, HSE06 was 0.18 eV off on average (13% of the gap). That passed our check. Against 9 measured levels in insulators, which are less surely assigned, HSE06 gave a value for 7, and was 0.54 eV off on average (8% of the insulator's calculated gap), mostly too low. That missed our marks, but beat predicting no change between like cases. Against 36 measured valence offsets at insulators, HSE06 was 0.73 eV off on average (36% of their size), mostly too low. That missed our marks, but beat predicting no change between like cases. HSE06's isotropic hyperfine couplings were a median of 22% from 9 measured ones. That missed our marks, but beat predicting no change between like cases."], "members": [{"member": "at a depth of 0.0 Å (O113, which was bonded to three Hf and one In)", "note": "In HSE06 these two charges are never the lowest together. In HSE06's charge +6 the group has come apart, as H252 has left it. In HSE06's charge +5 the group has come apart, as H252 has left it. In HSE06's charge +4 the group has come apart, as H252 has left it. In HSE06's charge +3 the group has come apart, as H252 has left it. In HSE06's charge +2 the group has come apart, as H252 has left it. In HSE06's charge +6 and +3 the passivated vacancy has moved or spread, by the test that the bare one has. Such a charge's energies and levels include that rearrangement. With the passivant: In HSE06 these atoms have left their sites in the clean stack, by up to 2.5 Å: in charge +6 and +5, O57 and O220; in charge +4 and +3, O57. The energies and levels of such a charge include that rearrangement. With the passivant: In charge +5 and +1 the atoms ended in different forms in HSE06 and r²SCAN, so part of their difference is one of structure. With the passivant: In HSE06's charge +6, +5, +4 and +3 the stack has rebonded well beyond the defect, and an atom over 5 Å away has moved by over 1 Å. Its energy and levels include that rearrangement. With the passivant: In HSE06 the far atoms' potential fits the model of charge +6 and +5 poorly, so its correction is less sure.", "HSE06": 2.17, "HISS": 2.73, "TASK": 1.36, "r²SCAN": 1.38}, {"member": "at a depth of 1.0 Å (O68, which was bonded to three Hf and one In)", "note": "In HSE06 these two charges are never the lowest together. In HSE06's charge +6 the group has come apart, as H252 has left it. In HSE06's charge +5 the group has come apart, as H252 has left it. In HSE06's charge +4 the group has come apart, as H252 has left it. In HSE06's charge +3 the group has come apart, as H252 has left it. In HSE06's charge +2 the group has come apart, as H252 has left it. In HSE06's charge +1 the group has come apart, as H252 has left it. With the passivant: In r²SCAN charge +5 lies 0.36 eV lower, by its relaxation alone, once the defect has moved to a site nearby, which isn't counted here. With the passivant: In HSE06 these atoms have left their sites in the clean stack, by up to 2.6 Å: in charge +6, +5 and +4, O98. The energies and levels of such a charge include that rearrangement. With the passivant: In HSE06's charge +6 and +5 the stack has rebonded well beyond the defect, and an atom over 5 Å away has moved by over 1 Å. Its energy and levels include that rearrangement. ", "HISS": 2.21, "TASK": 0.94, "r²SCAN": 0.89}, {"member": "at a depth of 2.0 Å (O224, which was bonded to three Hf and one In)", "note": "In HSE06's charge +6 the group has come apart, as H252 has left it. In HSE06's charge +5 the group has come apart, as H252 has left it. In HSE06's charge +4 the group has come apart, as H252 has left it. In HSE06's charge +3 the group has come apart, as H252 has left it. In HSE06's charge +1 the group has come apart, as H252 has left it. With the passivant: In HSE06 these atoms have left their sites in the clean stack, by up to 4.1 Å: in charge +6, O95 and O197; in charge +5, O95; in charge +4, +3 and +2, O197. The energies and levels of such a charge include that rearrangement. With the passivant: In charge +6 the atoms ended in different forms in HSE06 and r²SCAN, so part of their difference is one of structure. With the passivant: In HSE06's charge +6, +5, +4 and +3 the stack has rebonded well beyond the defect, and an atom over 5 Å away has moved by over 1 Å. Its energy and levels include that rearrangement. ", "HSE06": 1.77, "HISS": 2.31, "TASK": 1.3, "r²SCAN": 1.02}, {"member": "at a depth of 5.4 Å (O219, which was bonded to two Hf)", "note": "In HSE06 these two charges are never the lowest together. In HSE06's charge +6 the group has come apart, as H252 has left it. In HSE06's charge +5 the group has come apart, as H252 has left it. In HSE06's charge +4 the group has come apart, as H252 has left it. In HSE06's charge +3 the group has come apart, as H252 has left it. Bare: In r²SCAN charge +2 lies 0.83 eV lower, by its relaxation alone, once the defect has moved to a site nearby, which isn't counted here. With the passivant: In HSE06 these atoms have left their sites in the clean stack, by up to 2.1 Å: in charge +6, +5, +4, +3 and +2, O171. The energies and levels of such a charge include that rearrangement. With the passivant: In HSE06 the far atoms' potential fits the model of charge +6 and +5 poorly, so its correction is less sure.", "HISS": 1.42, "TASK": 0.29, "r²SCAN": 0.1}]}, {"quantity": "the level +2/+1 with the passivant, in eV over the valence edge of amorphous In₂O₃", "methods_and_checks": ["Plane-wave PAW DFT, with waves that fade out about a cutoff of 510 eV and end at 561, the one k-point (¼, ¼, ¼) and 0.01 eV of Gaussian smearing. The meta-GGA r²SCAN and the screened hybrid HSE06 each relaxed all the atoms, at a fixed lattice. The learned potential PET-MAD proposed the forms. Each defect is in its lowest held charge, and a group such as OH is whole unless a note says otherwise. A layer's band edges are calculated apart, in the same functional on a k-mesh, and lined up by the potential at its inner atoms. They are the bulk material's, and lack a thin layer's confinement, though a monolayer's are those of the lone sheet. A crystal's have r²SCAN's shift from spin–orbit coupling, which nothing else has, and a glass's lie in the tails of its bands. Against 10 measured activation energies of H₂'s reaction with dangling bonds and of the H's loss, with zero-point terms, HSE06 was 0.35 eV off on average (16% of their size). That missed our marks, but beat predicting no change between like cases. The others' mean misses were: HISS 0.36 eV (17%), r²SCAN 0.39 eV (18%). At the Si and Ge of a channel, its barriers counted from H₂ in the gas were on average 0.33 eV too low (21%), and its energies to free an H atom 0.48 eV too high (18%). Some of the measured barriers count from H₂ dissolved in the oxide, which could move that first error by 0.1 eV (6%) either way. Those are all in Si, SiGe, SiC or SiO₂, and no other material's, passivant's or step's energy was checked. r²SCAN's anharmonic X–H stretches were on average 2.6% from 12 measured ones, some of them on free surfaces. That failed our check, as it did no better between like cases than predicting no change. Against 10 measured levels of dangling bonds at Si and SiC under SiO₂, HSE06 was 0.58 eV off on average (28% of the gap). That failed our check, as it did no better between like cases than predicting no change. On Si its +1/0 levels were on average 0.31 eV too low (28%), and its 0/−1 levels 0.13 eV too high (12%). On SiC those of a C adatom over a second-layer C, which may not be the measured centre, were 2.01 eV too high (62%). Against 46 measured levels of main-group defects in bulk crystals, placed in the middle of such stacks' channels, HSE06 gave a value for 43, and was 0.13 eV off on average (7% of the gap). That missed our marks, but beat predicting no change between like cases. Against 24 measured levels of transition metals placed likewise, HSE06 was 0.18 eV off on average (13% of the gap). That passed our check. Against 9 measured levels in insulators, which are less surely assigned, HSE06 gave a value for 7, and was 0.54 eV off on average (8% of the insulator's calculated gap), mostly too low. That missed our marks, but beat predicting no change between like cases. Against 36 measured valence offsets at insulators, HSE06 was 0.73 eV off on average (36% of their size), mostly too low. That missed our marks, but beat predicting no change between like cases. HSE06's isotropic hyperfine couplings were a median of 22% from 9 measured ones. That missed our marks, but beat predicting no change between like cases."], "members": [{"member": "at a depth of 0.0 Å (O113, which was bonded to three Hf and one In)", "note": "In HSE06 these two charges are never the lowest together. In HSE06's charge +6 the group has come apart, as H252 has left it. In HSE06's charge +5 the group has come apart, as H252 has left it. In HSE06's charge +4 the group has come apart, as H252 has left it. In HSE06's charge +3 the group has come apart, as H252 has left it. In HSE06's charge +2 the group has come apart, as H252 has left it. In HSE06's charge +6 and +3 the passivated vacancy has moved or spread, by the test that the bare one has. Such a charge's energies and levels include that rearrangement. With the passivant: In HSE06 these atoms have left their sites in the clean stack, by up to 2.5 Å: in charge +6 and +5, O57 and O220; in charge +4 and +3, O57. The energies and levels of such a charge include that rearrangement. With the passivant: In charge +5 and +1 the atoms ended in different forms in HSE06 and r²SCAN, so part of their difference is one of structure. With the passivant: In HSE06's charge +6, +5, +4 and +3 the stack has rebonded well beyond the defect, and an atom over 5 Å away has moved by over 1 Å. Its energy and levels include that rearrangement. With the passivant: In HSE06 the far atoms' potential fits the model of charge +6 and +5 poorly, so its correction is less sure.", "HSE06": 2.01, "HISS": 2.47, "r²SCAN": 0.96}, {"member": "at a depth of 1.0 Å (O68, which was bonded to three Hf and one In)", "note": "In HSE06 these two charges are never the lowest together. In HSE06's charge +6 the group has come apart, as H252 has left it. In HSE06's charge +5 the group has come apart, as H252 has left it. In HSE06's charge +4 the group has come apart, as H252 has left it. In HSE06's charge +3 the group has come apart, as H252 has left it. In HSE06's charge +2 the group has come apart, as H252 has left it. In HSE06's charge +1 the group has come apart, as H252 has left it. With the passivant: In r²SCAN charge +5 lies 0.36 eV lower, by its relaxation alone, once the defect has moved to a site nearby, which isn't counted here. With the passivant: In HSE06 these atoms have left their sites in the clean stack, by up to 2.6 Å: in charge +6, +5 and +4, O98. The energies and levels of such a charge include that rearrangement. With the passivant: In HSE06's charge +6 and +5 the stack has rebonded well beyond the defect, and an atom over 5 Å away has moved by over 1 Å. Its energy and levels include that rearrangement. ", "HSE06": 1.44, "HISS": 1.77, "TASK": 0.73}, {"member": "at a depth of 2.0 Å (O224, which was bonded to three Hf and one In)", "note": "In HSE06 these two charges are never the lowest together. In HSE06's charge +6 the group has come apart, as H252 has left it. In HSE06's charge +5 the group has come apart, as H252 has left it. In HSE06's charge +4 the group has come apart, as H252 has left it. In HSE06's charge +3 the group has come apart, as H252 has left it. In HSE06's charge +1 the group has come apart, as H252 has left it. With the passivant: In HSE06 these atoms have left their sites in the clean stack, by up to 4.1 Å: in charge +6, O95 and O197; in charge +5, O95; in charge +4, +3 and +2, O197. The energies and levels of such a charge include that rearrangement. With the passivant: In charge +6 the atoms ended in different forms in HSE06 and r²SCAN, so part of their difference is one of structure. With the passivant: In HSE06's charge +6, +5, +4 and +3 the stack has rebonded well beyond the defect, and an atom over 5 Å away has moved by over 1 Å. Its energy and levels include that rearrangement. ", "HSE06": 2.37, "HISS": 2.75, "TASK": 1.62}, {"member": "at a depth of 5.4 Å (O219, which was bonded to two Hf)", "note": "In HSE06 these two charges are never the lowest together. In HSE06's charge +6 the group has come apart, as H252 has left it. In HSE06's charge +5 the group has come apart, as H252 has left it. In HSE06's charge +4 the group has come apart, as H252 has left it. In HSE06's charge +3 the group has come apart, as H252 has left it. Bare: In r²SCAN charge +2 lies 0.83 eV lower, by its relaxation alone, once the defect has moved to a site nearby, which isn't counted here. With the passivant: In HSE06 these atoms have left their sites in the clean stack, by up to 2.1 Å: in charge +6, +5, +4, +3 and +2, O171. The energies and levels of such a charge include that rearrangement. With the passivant: In HSE06 the far atoms' potential fits the model of charge +6 and +5 poorly, so its correction is less sure.", "HSE06": 2.23, "HISS": 2.72, "TASK": 1.07, "r²SCAN": 1.23}]}, {"quantity": "the level +1/0 with the passivant, in eV over the valence edge of amorphous In₂O₃", "methods_and_checks": ["Plane-wave PAW DFT, with waves that fade out about a cutoff of 510 eV and end at 561, the one k-point (¼, ¼, ¼) and 0.01 eV of Gaussian smearing. The meta-GGA r²SCAN and the screened hybrid HSE06 each relaxed all the atoms, at a fixed lattice. The learned potential PET-MAD proposed the forms. Each defect is in its lowest held charge, and a group such as OH is whole unless a note says otherwise. A layer's band edges are calculated apart, in the same functional on a k-mesh, and lined up by the potential at its inner atoms. They are the bulk material's, and lack a thin layer's confinement, though a monolayer's are those of the lone sheet. A crystal's have r²SCAN's shift from spin–orbit coupling, which nothing else has, and a glass's lie in the tails of its bands. Against 10 measured activation energies of H₂'s reaction with dangling bonds and of the H's loss, with zero-point terms, HSE06 was 0.35 eV off on average (16% of their size). That missed our marks, but beat predicting no change between like cases. The others' mean misses were: HISS 0.36 eV (17%), r²SCAN 0.39 eV (18%). At the Si and Ge of a channel, its barriers counted from H₂ in the gas were on average 0.33 eV too low (21%), and its energies to free an H atom 0.48 eV too high (18%). Some of the measured barriers count from H₂ dissolved in the oxide, which could move that first error by 0.1 eV (6%) either way. Those are all in Si, SiGe, SiC or SiO₂, and no other material's, passivant's or step's energy was checked. r²SCAN's anharmonic X–H stretches were on average 2.6% from 12 measured ones, some of them on free surfaces. That failed our check, as it did no better between like cases than predicting no change. Against 10 measured levels of dangling bonds at Si and SiC under SiO₂, HSE06 was 0.58 eV off on average (28% of the gap). That failed our check, as it did no better between like cases than predicting no change. On Si its +1/0 levels were on average 0.31 eV too low (28%), and its 0/−1 levels 0.13 eV too high (12%). On SiC those of a C adatom over a second-layer C, which may not be the measured centre, were 2.01 eV too high (62%). Against 46 measured levels of main-group defects in bulk crystals, placed in the middle of such stacks' channels, HSE06 gave a value for 43, and was 0.13 eV off on average (7% of the gap). That missed our marks, but beat predicting no change between like cases. Against 24 measured levels of transition metals placed likewise, HSE06 was 0.18 eV off on average (13% of the gap). That passed our check. Against 9 measured levels in insulators, which are less surely assigned, HSE06 gave a value for 7, and was 0.54 eV off on average (8% of the insulator's calculated gap), mostly too low. That missed our marks, but beat predicting no change between like cases. Against 36 measured valence offsets at insulators, HSE06 was 0.73 eV off on average (36% of their size), mostly too low. That missed our marks, but beat predicting no change between like cases. HSE06's isotropic hyperfine couplings were a median of 22% from 9 measured ones. That missed our marks, but beat predicting no change between like cases."], "members": [{"member": "at a depth of 0.0 Å (O113, which was bonded to three Hf and one In)", "note": "In HSE06 these two charges are never the lowest together. In HSE06's charge +6 the group has come apart, as H252 has left it. In HSE06's charge +5 the group has come apart, as H252 has left it. In HSE06's charge +4 the group has come apart, as H252 has left it. In HSE06's charge +3 the group has come apart, as H252 has left it. In HSE06's charge +2 the group has come apart, as H252 has left it. In HSE06's charge +6 and +3 the passivated vacancy has moved or spread, by the test that the bare one has. Such a charge's energies and levels include that rearrangement. With the passivant: In HSE06 these atoms have left their sites in the clean stack, by up to 2.5 Å: in charge +6 and +5, O57 and O220; in charge +4 and +3, O57. The energies and levels of such a charge include that rearrangement. With the passivant: In charge +5 and +1 the atoms ended in different forms in HSE06 and r²SCAN, so part of their difference is one of structure. With the passivant: In HSE06's charge +6, +5, +4 and +3 the stack has rebonded well beyond the defect, and an atom over 5 Å away has moved by over 1 Å. Its energy and levels include that rearrangement. With the passivant: In HSE06 the far atoms' potential fits the model of charge +6 and +5 poorly, so its correction is less sure.", "HSE06": 0.81, "HISS": 1.28, "TASK": -0.01, "r²SCAN": 0.25}, {"member": "at a depth of 1.0 Å (O68, which was bonded to three Hf and one In)", "note": "In HSE06 these two charges are never the lowest together. In HSE06's charge +6 the group has come apart, as H252 has left it. In HSE06's charge +5 the group has come apart, as H252 has left it. In HSE06's charge +4 the group has come apart, as H252 has left it. In HSE06's charge +3 the group has come apart, as H252 has left it. In HSE06's charge +2 the group has come apart, as H252 has left it. In HSE06's charge +1 the group has come apart, as H252 has left it. With the passivant: In r²SCAN charge +5 lies 0.36 eV lower, by its relaxation alone, once the defect has moved to a site nearby, which isn't counted here. With the passivant: In HSE06 these atoms have left their sites in the clean stack, by up to 2.6 Å: in charge +6, +5 and +4, O98. The energies and levels of such a charge include that rearrangement. With the passivant: In HSE06's charge +6 and +5 the stack has rebonded well beyond the defect, and an atom over 5 Å away has moved by over 1 Å. Its energy and levels include that rearrangement. ", "HSE06": 1.59, "HISS": 2.29, "r²SCAN": 0.78}, {"member": "at a depth of 2.0 Å (O224, which was bonded to three Hf and one In)", "note": "In HSE06 these two charges are never the lowest together. In HSE06's charge +6 the group has come apart, as H252 has left it. In HSE06's charge +5 the group has come apart, as H252 has left it. In HSE06's charge +4 the group has come apart, as H252 has left it. In HSE06's charge +3 the group has come apart, as H252 has left it. In HSE06's charge +1 the group has come apart, as H252 has left it. With the passivant: In HSE06 these atoms have left their sites in the clean stack, by up to 4.1 Å: in charge +6, O95 and O197; in charge +5, O95; in charge +4, +3 and +2, O197. The energies and levels of such a charge include that rearrangement. With the passivant: In charge +6 the atoms ended in different forms in HSE06 and r²SCAN, so part of their difference is one of structure. With the passivant: In HSE06's charge +6, +5, +4 and +3 the stack has rebonded well beyond the defect, and an atom over 5 Å away has moved by over 1 Å. Its energy and levels include that rearrangement. ", "HSE06": 1.32, "HISS": 1.88, "TASK": 0.55, "r²SCAN": 0.6}, {"member": "at a depth of 5.4 Å (O219, which was bonded to two Hf)", "note": "In HSE06 these two charges are never the lowest together. In HSE06's charge +6 the group has come apart, as H252 has left it. In HSE06's charge +5 the group has come apart, as H252 has left it. In HSE06's charge +4 the group has come apart, as H252 has left it. In HSE06's charge +3 the group has come apart, as H252 has left it. Bare: In r²SCAN charge +2 lies 0.83 eV lower, by its relaxation alone, once the defect has moved to a site nearby, which isn't counted here. With the passivant: In HSE06 these atoms have left their sites in the clean stack, by up to 2.1 Å: in charge +6, +5, +4, +3 and +2, O171. The energies and levels of such a charge include that rearrangement. With the passivant: In HSE06 the far atoms' potential fits the model of charge +6 and +5 poorly, so its correction is less sure.", "HSE06": 1.02, "HISS": 1.58, "TASK": 0.44, "r²SCAN": 0.33}]}, {"quantity": "the level +2/0 with the passivant, in eV over the valence edge of amorphous In₂O₃", "methods_and_checks": ["Plane-wave PAW DFT, with waves that fade out about a cutoff of 510 eV and end at 561, the one k-point (¼, ¼, ¼) and 0.01 eV of Gaussian smearing. The meta-GGA r²SCAN and the screened hybrid HSE06 each relaxed all the atoms, at a fixed lattice. The learned potential PET-MAD proposed the forms. Each defect is in its lowest held charge, and a group such as OH is whole unless a note says otherwise. A layer's band edges are calculated apart, in the same functional on a k-mesh, and lined up by the potential at its inner atoms. They are the bulk material's, and lack a thin layer's confinement, though a monolayer's are those of the lone sheet. A crystal's have r²SCAN's shift from spin–orbit coupling, which nothing else has, and a glass's lie in the tails of its bands. Against 10 measured activation energies of H₂'s reaction with dangling bonds and of the H's loss, with zero-point terms, HSE06 was 0.35 eV off on average (16% of their size). That missed our marks, but beat predicting no change between like cases. The others' mean misses were: HISS 0.36 eV (17%), r²SCAN 0.39 eV (18%). At the Si and Ge of a channel, its barriers counted from H₂ in the gas were on average 0.33 eV too low (21%), and its energies to free an H atom 0.48 eV too high (18%). Some of the measured barriers count from H₂ dissolved in the oxide, which could move that first error by 0.1 eV (6%) either way. Those are all in Si, SiGe, SiC or SiO₂, and no other material's, passivant's or step's energy was checked. r²SCAN's anharmonic X–H stretches were on average 2.6% from 12 measured ones, some of them on free surfaces. That failed our check, as it did no better between like cases than predicting no change. Against 10 measured levels of dangling bonds at Si and SiC under SiO₂, HSE06 was 0.58 eV off on average (28% of the gap). That failed our check, as it did no better between like cases than predicting no change. On Si its +1/0 levels were on average 0.31 eV too low (28%), and its 0/−1 levels 0.13 eV too high (12%). On SiC those of a C adatom over a second-layer C, which may not be the measured centre, were 2.01 eV too high (62%). Against 46 measured levels of main-group defects in bulk crystals, placed in the middle of such stacks' channels, HSE06 gave a value for 43, and was 0.13 eV off on average (7% of the gap). That missed our marks, but beat predicting no change between like cases. Against 24 measured levels of transition metals placed likewise, HSE06 was 0.18 eV off on average (13% of the gap). That passed our check. Against 9 measured levels in insulators, which are less surely assigned, HSE06 gave a value for 7, and was 0.54 eV off on average (8% of the insulator's calculated gap), mostly too low. That missed our marks, but beat predicting no change between like cases. Against 36 measured valence offsets at insulators, HSE06 was 0.73 eV off on average (36% of their size), mostly too low. That missed our marks, but beat predicting no change between like cases. HSE06's isotropic hyperfine couplings were a median of 22% from 9 measured ones. That missed our marks, but beat predicting no change between like cases."], "members": [{"member": "at a depth of 2.0 Å (O224, which was bonded to three Hf and one In)", "note": "In HSE06's charge +6 the group has come apart, as H252 has left it. In HSE06's charge +5 the group has come apart, as H252 has left it. In HSE06's charge +4 the group has come apart, as H252 has left it. In HSE06's charge +3 the group has come apart, as H252 has left it. In HSE06's charge +1 the group has come apart, as H252 has left it. With the passivant: In HSE06 these atoms have left their sites in the clean stack, by up to 4.1 Å: in charge +6, O95 and O197; in charge +5, O95; in charge +4, +3 and +2, O197. The energies and levels of such a charge include that rearrangement. With the passivant: In charge +6 the atoms ended in different forms in HSE06 and r²SCAN, so part of their difference is one of structure. With the passivant: In HSE06's charge +6, +5, +4 and +3 the stack has rebonded well beyond the defect, and an atom over 5 Å away has moved by over 1 Å. Its energy and levels include that rearrangement. ", "HSE06": 1.85, "HISS": 2.32, "TASK": 1.09}, {"member": "at a depth of 5.4 Å (O219, which was bonded to two Hf)", "note": "In HSE06's charge +6 the group has come apart, as H252 has left it. In HSE06's charge +5 the group has come apart, as H252 has left it. In HSE06's charge +4 the group has come apart, as H252 has left it. In HSE06's charge +3 the group has come apart, as H252 has left it. Bare: In r²SCAN charge +2 lies 0.83 eV lower, by its relaxation alone, once the defect has moved to a site nearby, which isn't counted here. With the passivant: In HSE06 these atoms have left their sites in the clean stack, by up to 2.1 Å: in charge +6, +5, +4, +3 and +2, O171. The energies and levels of such a charge include that rearrangement. With the passivant: In HSE06 the far atoms' potential fits the model of charge +6 and +5 poorly, so its correction is less sure.", "HSE06": 1.62, "HISS": 2.15, "TASK": 0.75, "r²SCAN": 0.78}]}]}